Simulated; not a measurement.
{"formula": "NaAc(TeO3)2", "space_group": "C2/c", "property": "relaxed structure and formation energy", "method": {"name": "r²SCAN", "program": "our DFT code", "known_error": "On oxides and halides in our tests, it missed measured formation enthalpies by 0.07 eV per atom and volumes by 1% on average."}, "notes": ["The values with spin–orbit coupling rest on a further run, with no atom moved. All the others leave it out. In our tests on six compounds, our DFT code and VASP differed by 0.01 eV per atom on average in the coupling's effect on the formation energy.", "The hull is built from a list of measured and predicted phases of these elements, in the same method. Most of those were relaxed by a learned potential and then loosely by DFT, which in a few left the potential's cell as it was.", "A label such as O1 counts that element's sites, in the structure's order.", "The formation energy is relative to bcc Na, fcc Ac, trigonal Te and O₂ molecules.", "Our list of phases has no other structure of this formula, so none was compared.", "Actinium has no stable isotope, so this crystal is radioactive.", "The gap in r²SCAN is typically 20 to 30% too narrow, by our tests."], "structure": {"cell": {"a": 9.53, "b": 12.214, "c": 7.415, "beta": 124.74}, "sites": [["Na", "4e", 0, 0.2092, 0.25], ["Ac", "4e", 0, 0.8954, 0.25], ["Te", "8f", 0.1409, 0.3915, 0.6689], ["O", "8f", 0.1235, 0.0696, 0.1806], ["O", "8f", 0.1455, 0.2416, 0.6244], ["O", "8f", 0.1647, 0.3829, 0.9382]], "relaxed_in": "r²SCAN", "before_relaxation": {"source": "a calculated one from the Alexandria database", "space_group": "C2/c", "cell": {"a": 9.604, "b": 12.494, "c": 7.454, "beta": 125.1}, "sites": [["Na", "4e", 0, 0.2071, 0.25], ["Ac", "4e", 0, 0.9002, 0.25], ["Te", "8f", 0.1363, 0.3927, 0.6666], ["O", "8f", 0.1242, 0.0696, 0.1802], ["O", "8f", 0.1383, 0.2434, 0.6278], ["O", "8f", 0.164, 0.3916, 0.9412]]}}, "values": {"formation_energy_eV_per_atom": -1.957, "energy_above_hull_meV_per_atom": 42, "cohesive_energy_eV_per_atom": 4.58, "band_gap_eV": 3.3, "gap_is_direct": false, "least_direct_gap_eV": 3.35, "density_g_per_cm3": 5.63, "volume_Å3_per_atom": 17.73, "magnetic_order": "none", "formation_energy_with_spin_orbit_eV_per_atom": -1.945, "band_gap_with_spin_orbit_eV": 3.29, "least_direct_gap_with_spin_orbit_eV": 3.35, "dimensions_of_bonding": 3, "is_polar": false, "nearest_neighbours_Å": {"Te–O": 1.87, "Na–O": 2.29, "Ac–O": 2.62}, "neighbours": {"Na": "6 O (2 at 2.29, 2 at 2.32 and 2 at 3.01 Å)", "Ac": "8 O at 2.62 to 2.73 Å [2 more O at 3.67 Å]", "Te": "3 O (1 at 1.87, 1 at 1.88 and 1 at 1.91 Å) [TeO₃ trigonal pyramid]", "O1": "1 Te at 1.91 Å, 1 Na at 2.29 Å and 2 Ac at 2.62 and 2.73 Å", "O2": "1 Te at 1.87 Å, 2 Na at 2.32 and 3.01 Å and 1 Ac at 2.66 Å", "O3": "1 Te at 1.88 Å and 1 Ac at 2.68 Å"}, "shortest_distances_of_other_pairs_Å": {"Na–Te": 3.35, "Na–Ac": 3.83}, "lowest_mixture_of_other_formulas": [{"formula": "Ac2(TeO3)3", "space_group": "P-1", "share_of_atoms": 0.7, "formation_energy_eV_per_atom": -2.159, "structure_is_by_analogy": true}, {"formula": "Na2TeO3", "space_group": "P2_1/c", "share_of_atoms": 0.3, "formation_energy_eV_per_atom": -1.626, "structure_is_from": "the Materials Project"}], "energy_above_that_mixture_meV_per_atom": 42}, "notes_on_the_results": {"notes": ["DFT reaches this structure both by itself and after a learned potential has taken the relaxation's first steps. No distortion of lower symmetry was looked for, except any that an order of spins or orbitals brings, so the crystal may be unstable against one.", "Through its 6 O, Na shares edges with 2 Na, 3 Ac and 2 Te, and corners with 2 Ac and 2 Te. Through its 8 O, Ac shares edges with 3 Na, 2 Ac and 2 Te, and corners with 2 Na and 4 Te. Through its 3 O, Te shares edges with 1 Na and 1 Ac, and corners with 1 Na and 2 Ac.", "No moments survive from a start with parallel spins.", "The band gap is indirect, from Γ to a point near k = (0.81, 0, −0.28). The least direct gap lies at Γ. Here k is in the reciprocal axes of the conventional cell."]}, "run_times": {"relaxation_and_ground_state": ["The learned potential PET-MAD, first guess at the structure, which DFT may not use (20 atoms): 11 s on 4 vCPUs (AMD EPYC).", "Our DFT code, r²SCAN single point, 3 runs (20 atoms): from 26 s (16 k-points) to 83 s (3×3×3 k-mesh, spin-polarised) on 4 vCPUs (Intel Xeon), summing to 3.2 min.", "Our DFT code, r²SCAN single point (20 atoms, 105 k-points): 25 s on 16 vCPUs (Intel Xeon).", "Our DFT code, r²SCAN relaxation (20 atoms, 3×3×3 k-mesh, 16 steps): 1.8 min on 16 vCPUs (Intel Xeon).", "Our DFT code, r²SCAN relaxation (20 atoms, 16 k-points, 8 steps): 1.9 min on 4 vCPUs (Intel Xeon).", "Our DFT code, r²SCAN single point with band energies, 2 runs (20 atoms, 3×3×3 k-mesh): 14 s (bands at 27 k-points) and 15 s (bands at 73 k-points) on 16 vCPUs (Intel Xeon).", "Our DFT code, r²SCAN single point with band energies (20 atoms, 3×3×3 k-mesh, bands at 11 k-points): 48 s on 4 vCPUs (Intel Xeon).", "Our DFT code, r²SCAN+SOC single point with band energies (20 atoms, 16 k-points, bands at 12 k-points): 2.2 min on 16 vCPUs (Intel Xeon).", "Together these used 1.7 vCPU-hours."]}}